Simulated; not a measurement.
{"material": "amorphous GeO₂", "defect": "Ga in place of Ge", "method": "These results are calculated by density functional theory, in the hybrid HSE06 unless a key names another functional. The film is modelled by 6 periodic cells, with no surface, which were chosen from 11 for a low energy and a wide gap. First the learned potential PET-MAD-S 1.6 quenched them from the melt at about 60 K/ps, with springs to keep hot anions from pairing. r²SCAN then aged each by keeping whichever of over 100 local disturbances lowered it, and r²SCAN+rVV10 relaxed it to zero stress. Plain r²SCAN then relaxed its atoms once more. Each site is a random Ge atom of a cell. The film only relaxes about the defect, and isn't melted or annealed with it, so an impurity that was there during growth may be bonded otherwise. Our plane-wave PAW DFT code relaxed each charge at fixed volume and spin, first in r²SCAN (500 eV) from distorted starts and from the neighbouring charges' structures, and then in HSE06 (450 eV) from the best of those, at the k-point (¼, ¼, ¼), with Γ too for the band edges. Spin–orbit coupling and zero-point motion are left out. Charged cells have Kumagai and Oba's correction, and vertical levels that of Gake et al., both in our own code, with the film's dielectric constants from perturbation theory in r²SCAN, at Γ in one to three of its cells.", "known_error": "In our tests, mostly on vacancies, H and main-group guests in oxides and nitrides, a site's thermodynamic level in HSE06 moved by 0.05 eV in VASP at the same structures (root mean square), by 0.2 in a cell four times as large, and by 0.2 with 60% more starts, which moved a mean of six sites by 0.1. Most hardly moved, and a few by 1 eV or more. Those starts moved HSE06's vertical levels by 0.4 eV, and formation energies in both HSE06 and r²SCAN by 0.2, apart from two sites in Si₃N₄. Where we compared them, HSE06's gaps of such cells lay from about 1.5 eV under measured ones (SiO₂ and AlN) to about 1 over (Nb₂O₅), so whether a level near an edge is in a real film's gap isn't settled.", "check_against_measurements": "In HSE06, eleven vertical levels in amorphous oxides were 0.9 eV from measured absorption, photoemission and detrapping energies (root mean square), which misses our bar of 0.6, though an absorption also has the attraction that these leave out. The error in a change was 1.2 eV, against 2.1 for predicting none. HSE06's thermodynamic levels in two silicate glasses failed against redox potentials in melts: under 80% of pairs were in order, and changes were worse than predicting none. A melt compensates each charge and these cells don't, and the errors follow the defect's charge, by about 1 eV for each unit.", "definitions": "A level is the Fermi level at which two relaxed charges are equal in energy, whatever barrier lies between them. A vertical level keeps the atoms of its first charge, and has no attraction between electron and hole. Each method's edges are its own highest filled and lowest empty levels of the same cell with nothing added. They can be tail states, and they and the film's own traps can lie on the miscoordinated atoms that a fast quench leaves. U is the level at which a charge gains an electron less that at which it loses one. It is given only at sites where every carrier is on or beside the defect, and the spin on the Ga changes in both steps with no bond between anions made or broken, so its mean needn't be the difference of the mean levels. A carrier counts as spread if under about half of it lies in a sphere of 15 atoms' volume. So small a cell can't hold a shallow, hydrogen-like state. A state with no unpaired electron is spin-restricted. Each method has its own state of each charge, which is the lowest that it found, except that one with a spread carrier has to be 0.7 eV lower to count, and one with a carrier trapped elsewhere 0.5 eV. Charges that weren't tried can be lower, as the film itself can trap further carriers. A bond is any contact within 0.45 Å of the covalent radii's sum that no third atom bridges at over 80°. Formation energies have the Fermi level at the method's own valence edge, and exchange atoms with α-Ga and Ge. They leave out what the glass itself gained, where undoing the defect shows a gain. If the Ga held all the change, its formal valence would be the charge plus 4. An atom's spin or share is that in its Voronoi cell.", "charges_tried": ["0", "−1", "−2"], "charges_left_out_as_too_large_for_the_cell": ["−3"], "site": "4 of 6", "place_angstrom": [2.97, 0.39, 11.22], "bonds_of_the_Ge_that_was_there_in_r2scan": "O at 1.73, O at 1.74, O at 1.75, O at 1.75 Å", "the_host_cells_atoms_by_number_of_bonds_in_r2scan": {"Ge": {"4": 35, "5": 1}, "O": {"2": 71, "3": 1}}, "structure_before_relaxing_made_from_the_r2scan_host": {"lattice_angstrom": [[11.869, 0.055, -0.05], [0.055, 12.059, -0.165], [-0.05, -0.165, 12.231]], "positions_angstrom": {"Ge1": [2.55, 2.88, 2.69], "Ge2": [0.16, 8.13, 9.55], "Ge3": [2.22, 9.86, 6.77], "Ge4": [2.23, 8.12, 4.3], "Ge5": [9.19, 2.96, 6.04], "Ge6": [11.21, 7.44, 3.66], "Ge7": [11.16, 3.97, 8.07], "Ge8": [5.9, 1.23, 11.0], "Ge9": [8.82, 8.25, 9.52], "Ge10": [4.68, 5.85, 8.45], "Ge11": [6.89, 10.37, 10.67], "Ge12": [6.5, 4.24, 6.69], "Ge13": [1.86, 4.73, -0.04], "Ge14": [11.54, 9.73, 1.49], "Ge15": [11.7, 7.22, 0.14], "Ge16": [7.9, 3.45, 0.23], "Ge17": [6.11, 8.48, 0.77], "Ge18": [5.13, 2.55, 4.39], "Ge19": [2.1, 11.96, 1.6], "Ge20": [2.7, 9.53, 9.87], "Ge21": [6.92, 7.27, 6.94], "Ge22": [1.34, 5.29, 4.46], "Ge23": [8.05, 2.07, 3.3], "Ge24": [4.08, 11.91, 5.46], "Ge25": [1.48, 6.04, 7.77], "Ge26": [4.33, 10.14, 2.8], "Ge27": [8.66, 8.74, 4.87], "Ge28": [9.0, 0.45, 7.82], "Ge29": [9.6, 11.22, 3.54], "Ge30": [4.07, 6.73, 11.26], "Ge31": [6.05, 11.85, 8.08], "Ge32": [10.84, 10.35, 6.32], "Ge33": [8.56, 6.64, -0.04], "Ge34": [0.94, 2.29, 9.94], "Ge35": [9.85, 2.2, 10.27], "O36": [4.37, 1.22, 11.84], "O37": [3.28, 5.21, 11.53], "O38": [9.49, 7.68, 3.72], "O39": [2.87, 8.48, 5.87], "O40": [5.21, 7.05, 7.27], "O41": [9.08, 0.69, 3.06], "O42": [11.48, 9.03, -0.09], "O43": [8.48, 9.67, 10.5], "O44": [2.34, 1.27, 9.86], "O45": [1.59, 5.37, 6.18], "O46": [4.82, 11.51, 6.96], "O47": [8.25, 10.3, 4.19], "O48": [10.06, 11.11, 7.69], "O49": [2.01, 1.22, 2.9], "O50": [0.86, 10.82, 2.06], "O51": [10.17, 6.46, 0.57], "O52": [7.54, 5.65, 6.63], "O53": [7.71, 5.16, 0.26], "O54": [5.86, 9.32, 11.59], "O55": [7.14, 8.13, 5.43], "O56": [6.97, 11.96, 11.39], "O57": [2.97, 5.57, 8.55], "O58": [11.41, 1.43, 10.43], "O59": [11.81, 8.03, 2.08], "O60": [10.42, 8.44, 8.9], "O61": [5.25, 6.39, 10.01], "O62": [7.65, 2.96, 6.9], "O63": [6.16, 10.44, 9.09], "O64": [4.88, 11.04, 4.17], "O65": [0.99, 5.97, 0.82], "O66": [6.55, 1.58, 4.04], "O67": [5.6, 1.16, 9.27], "O68": [3.53, 10.83, 10.68], "O69": [0.2, 6.82, 10.7], "O70": [10.42, 4.11, 6.49], "O71": [7.63, 2.86, 1.83], "O72": [0.49, 8.37, 4.62], "O73": [2.22, 3.44, 1.09], "O74": [8.57, 6.8, 10.47], "O75": [0.52, 10.03, 7.06], "O76": [4.27, 3.02, 2.95], "O77": [3.05, 8.03, 10.7], "O78": [5.58, 4.02, 5.22], "O79": [4.06, 1.57, 5.38], "O80": [1.22, 7.71, 8.17], "O81": [4.9, 7.24, 0.55], "O82": [5.77, 9.34, 2.24], "O83": [9.91, 8.88, 6.08], "O84": [9.36, 2.65, 11.87], "O85": [0.59, 2.75, 8.27], "O86": [3.69, 11.22, 1.59], "O87": [1.74, 0.5, 0.17], "O88": [1.66, 3.67, 3.96], "O89": [2.48, 11.26, 5.71], "O90": [5.43, 4.32, 8.06], "O91": [10.85, 11.23, 4.78], "O92": [9.81, 1.43, 6.62], "O93": [7.74, 8.15, 8.17], "O94": [8.78, 1.07, 9.45], "O95": [2.99, 9.04, 3.05], "O96": [2.46, 6.46, 3.79], "O97": [8.94, 3.17, 4.34], "O98": [7.73, 7.87, 0.89], "O99": [10.05, 10.32, 2.1], "O100": [0.96, 9.63, 10.01], "O101": [9.92, 3.64, 9.26], "O102": [11.85, 5.51, 8.38], "O103": [7.47, 12.08, 7.09], "O104": [0.98, 3.76, 10.89], "O105": [3.17, 9.77, 8.22], "O106": [11.57, 5.76, 3.92], "O107": [6.6, 2.77, 11.36], "Ga108": [2.97, 0.39, 11.22]}}, "gap_in_hse06_ev": 5.14, "gap_in_r2scan_ev": 3.87, "levels": [{"charges": "0/−1", "above_valence_edge_in_hse06_ev": 1.46, "below_conduction_edge_in_hse06_ev": 3.67, "above_valence_edge_in_r2scan_ev": 0.73, "notes_on_hse06": ["Here the spin changes on the atoms beside the Ga, and hardly on the Ga itself."]}, {"charges": "−1/−2", "above_valence_edge_in_hse06_ev": 6.18, "below_conduction_edge_in_hse06_ev": -1.04, "notes_on_hse06": ["Here it lies above the conduction edge, so charge −2 is at best metastable.", "Here a carrier lies mainly on the film's atoms beyond the defect's first neighbours at charge −2, in a trap that the film has anyway or that the defect made."]}], "vertical_levels": [{"from_charge": "0", "to_charge": "−1", "above_valence_edge_in_hse06_ev": 3.35, "below_conduction_edge_in_hse06_ev": 1.79}, {"from_charge": "−1", "to_charge": "0", "above_valence_edge_in_hse06_ev": 0.23, "below_conduction_edge_in_hse06_ev": 4.91}], "states_in_hse06": [{"charge": "0", "unpaired_electrons": 1, "carriers": "on or beside the defect", "lowest_of_the_charges_tried_at_fermi_levels": "below 1.46 eV", "formation_energy_in_r2scan_ev": 2.06, "bonds_of_the_added_Ga": "O at 1.77, O at 1.78, O at 1.87, O at 1.87 Å", "atoms_with_most_spin": [{"atom": "O68", "spin": 0.52, "from_the_added_atom_angstrom": 1.9, "bonds": "Ge at 1.77, Ga at 1.87 Å"}, {"atom": "O87", "spin": 0.47, "from_the_added_atom_angstrom": 1.9, "bonds": "Ge at 1.76, Ga at 1.87 Å"}], "other_minima": [{"uncorrected_energy_over_this_in_hse06_ev": 0.19, "unpaired_electrons": 1}], "unpaired_electrons_tried_in_either_method": [1], "starts": {"HSE06": 3, "r²SCAN": 14}, "largest_force_ev_per_angstrom": 0.014, "relaxed_positions_of_atoms_that_moved_over_0.15_angstrom": {"Ge2": [0.04, 8.08, 9.42], "Ge8": [6.02, 1.32, 11.08], "Ge19": [2.2, 11.84, 1.61], "Ge20": [2.52, 9.52, 9.94], "Ge26": [4.4, 10.07, 2.97], "Ge34": [0.98, 2.4, 9.83], "O36": [4.54, 1.22, 11.96], "O42": [11.7, 9.04, -0.03], "O44": [2.41, 1.48, 9.77], "O46": [4.76, 11.76, 7.1], "O49": [1.93, 1.24, 2.67], "O50": [1.01, 10.72, 2.17], "O53": [7.79, 5.21, 0.39], "O54": [5.87, 9.52, 11.77], "O56": [7.14, 12.05, 11.39], "O60": [10.29, 8.37, 8.81], "O63": [6.03, 10.54, 9.23], "O64": [4.96, 10.88, 4.4], "O67": [5.68, 1.26, 9.36], "O68": [3.26, 10.78, 10.93], "O69": [0.06, 6.82, 10.62], "O70": [10.25, 4.17, 6.51], "O79": [3.97, 1.5, 5.2], "O82": [5.79, 9.24, 2.37], "O86": [3.82, 11.24, 1.81], "O87": [1.81, 0.13, 0.08], "O93": [7.59, 8.09, 8.18], "O100": [0.79, 9.58, 9.94], "O103": [7.5, 12.02, 7.23], "O104": [1.01, 3.9, 10.76], "O105": [3.09, 9.86, 8.33], "O107": [6.75, 2.85, 11.34], "Ga108": [3.09, 0.59, 11.14]}}, {"charge": "−1", "unpaired_electrons": 0, "lowest_of_the_charges_tried_at_fermi_levels": "above 1.46 eV", "formation_energy_in_r2scan_ev": 2.79, "correction_included_in_hse06_ev": 0.31, "bonds_of_the_added_Ga": "O at 1.81, O at 1.82, O at 1.82, O at 1.82 Å", "unpaired_electrons_tried_in_either_method": [0], "starts": {"HSE06": 2, "r²SCAN": 7}, "largest_force_ev_per_angstrom": 0.014}, {"charge": "−2", "unpaired_electrons": 1, "carriers": "some trapped elsewhere in the film", "correction_included_in_hse06_ev": 1.08, "bonds_of_the_added_Ga": "O at 1.81, O at 1.82, O at 1.82, O at 1.82 Å", "atoms_with_most_spin": [{"atom": "Ge6", "spin": 0.36, "from_the_added_atom_angstrom": 8.1, "bonds": "O at 1.78, O at 1.87, O at 1.88, O at 1.93 Å"}, {"atom": "O38", "spin": 0.22, "from_the_added_atom_angstrom": 9.2, "bonds": "Ge at 1.73, Ge at 1.93 Å"}, {"atom": "O72", "spin": 0.1, "from_the_added_atom_angstrom": 7.3, "bonds": "Ge at 1.74, Ge at 1.88 Å"}], "unpaired_electrons_tried_in_either_method": [1], "starts": {"HSE06": 4, "r²SCAN": 12}, "largest_force_ev_per_angstrom": 0.023, "relaxed_positions_of_atoms_that_moved_over_0.15_angstrom": {"Ge4": [2.4, 8.08, 4.25], "Ge6": [11.09, 7.59, 3.82], "Ge27": [8.53, 8.67, 4.77], "O38": [9.17, 7.45, 3.72], "O50": [1.0, 10.66, 2.18], "O52": [7.44, 5.72, 6.53], "O54": [5.95, 9.25, 11.46], "O55": [6.98, 8.28, 5.51], "O72": [0.73, 8.48, 4.49], "O82": [5.9, 9.54, 2.11], "O83": [9.77, 8.9, 6.03], "O86": [3.7, 11.32, 1.73], "O95": [3.34, 8.86, 3.01], "O99": [10.11, 10.45, 2.0]}}]}